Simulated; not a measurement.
{"material": "amorphous SiO₂/largely crystalline HfO₂ with an oxide layer of 50% Ga and 50% Zr", "family": "dipole layers between amorphous silica and largely crystalline hafnia", "design": {"dopant": "Zr", "codopant": "Ga", "share": 50}, "added_cations_1e14_per_cm2": {"Ga": 3.63, "Zr": 3.63}, "method": "Learned potentials made this structure. NEP89 quenched the two films, and PET-MAD relaxed them, and then, with every mass set to 25 u, melted the middle of the stack at 5000 K, held it at 3200 K for 4.5 ps, cooled it to 1400 K in 9 ps and then to 100 K, and relaxed it. r²SCAN at 500 eV (PAW, Γ point, dipole correction) then relaxed it for up to 12 steps, towards 0.12 eV/Å. Atoms tagged 0 stayed where the potentials put them, and those tagged 2 moved as one body. The undoped stacks' and crystalline oxides' values were calculated beforehand in the DFT code, with the same PAW files. A threshold shift is the vacuum step of a blank, which is the same stack with a layer of HfO₂, less this stack's.", "check_against_measurements": "This method missed its check: for six elements, differences between mean shifts were 0.32 V off, where 0.25 was allowed and predicting no change gives 0.44. That supports a large change's direction, and not its size. The other quantities are unchecked. No measured shift was compared for Ga. No measured shift was compared for Zr.", "limits": "There is no silicon channel, gate metal or fixed charge, and the layer was put at the interface by hand. The potentials have no explicit long-range electrostatics. PET-MAD's energies favour large dipoles more than r²SCAN's do, so it probably exaggerates differences between layers. The slab's free faces can set its gap. The melt's height is fixed by an assumed volume for each oxide, which the added thickness mostly repeats.", "note": "This is one small glass. Its step scatters from glass to glass by 0.6 to 1.2 V, depending on the layer, so only the mean of many is a prediction. A state's shares are as the DFT code divides it among the atoms, and another division would give other shares.", "zero_of_the_shifts": "The blank only adds HfO₂ to HfO₂, which should shift nothing, yet its vacuum step lies 0.26 ± 0.05 V from that of the stack with no layer, for an unknown cause. So the zero of these shifts is unsure by about that much, and those from the blank were mostly more negative than the measured ones.", "threshold_shift_of_all_cells_V": {"mean": 0.006, "standard_error": 0.062, "cells": 125, "mean_from_the_stack_with_no_layer": 0.278}, "r2SCAN": {"vacuum_step_hafnia_less_silica_eV": -1.331, "slab_gap_eV": 4.087, "highest_filled_state_shares": {"Si": 0.03, "O": 0.94, "Hf": 0.03, "Zr": 0.0, "Ga": 0.01}, "lowest_empty_state_shares": {"Si": 0.01, "O": 0.46, "Hf": 0.14, "Zr": 0.23, "Ga": 0.15}, "threshold_shift_V": -0.761, "largest_force_left_eV_per_angstrom": 0.069, "dopants": {"Ga": {"effective_coordination_number": 4.39, "oxygen_bond_angstrom": 1.899, "share_of_its_oxygens_on_Si": 0.35, "share_of_its_oxygens_on_Hf": 0.71}, "Zr": {"effective_coordination_number": 4.56, "oxygen_bond_angstrom": 2.045, "share_of_its_oxygens_on_Si": 0.18, "share_of_its_oxygens_on_Hf": 0.82}}, "Si_O_Si_bridges": 44, "oxygens_on_one_Si": 8, "O_O_bonds": 0}, "structure_from_the_learned_potentials": {"cell_angstrom": [10.5, 10.5, 29.0], "elements": "Si O Si Si Si O O O O Si O O Si O O O O O Si O O Si O O Si Si O Si O Si O O O O Si O O Si O Si O O O Si Si O Si Si Si O Si O O O Si O O O O O O O O Si O O O O O Si O O O Hf Hf Hf Hf Hf Hf O Hf O Hf O O O O O Hf Hf O O O O Hf O O O Hf O O O O O Hf O O O O Hf Hf Hf Hf O O O O O O O O Hf O Hf O O O Hf O O O O Hf O O O O Hf O Hf O O Hf O O O O O Zr O O Ga O O Ga O O Zr Ga Zr O Zr O Ga O O", "tags": "1111011000111011111000110010011000100100011110010011110001100100001101111212212111112121222112222111121212112122121122111121122111221122222212221111111111111111111111", "positions_angstrom": [[8.432, 8.583, 12.047], [9.331, 9.939, 12.207], [5.557, 8.725, 11.145], [2.211, 7.176, 9.57], [8.864, 7.868, 6.455], [10.45, 1.858, 11.954], [1.309, 5.897, 10.016], [5.533, 2.681, 6.792], [7.373, 4.471, 6.152], [2.384, 2.802, 9.008], [8.879, 7.478, 13.226], [9.472, 4.435, 10.391], [5.295, 4.87, 12.037], [10.433, 10.126, 8.683], [4.742, 9.978, 10.506], [8.835, 1.058, 9.978], [8.71, 7.984, 10.559], [3.29, 1.693, 9.815], [7.664, 7.45, 9.434], [9.747, 3.645, 5.504], [7.304, 3.575, 8.596], [9.928, 2.061, 5.884], [6.4, 5.951, 12.534], [6.191, 2.755, 15.678], [4.35, 5.27, 8.912], [6.373, 3.944, 7.303], [2.296, 8.331, 10.714], [0.784, 9.171, 7.671], [3.167, 4.187, 8.793], [3.062, 3.875, 14.07], [1.022, 4.433, 12.121], [6.188, 0.344, 5.774], [8.029, 0.079, 7.619], [1.421, 7.861, 8.357], [0.615, 4.53, 10.588], [2.064, 2.247, 7.545], [4.922, 0.519, 8.126], [6.274, 1.919, 11.928], [10.311, 8.581, 6.534], [8.949, 4.845, 6.285], [3.718, 6.763, 8.992], [3.034, 10.255, 12.688], [6.855, 9.019, 12.099], [8.481, 4.605, 9.128], [4.683, 0.859, 9.683], [1.906, 10.106, 6.988], [2.13, 1.106, 6.411], [9.187, 0.997, 11.588], [5.07, 1.144, 6.626], [5.334, 5.141, 7.644], [3.881, 0.847, 13.52], [4.412, 8.058, 12.102], [5.863, 1.74, 10.378], [7.566, 5.861, 9.521], [7.746, 10.481, 6.013], [3.649, 1.097, 5.828], [9.071, 6.394, 5.78], [4.943, 5.004, 10.456], [6.022, 3.445, 12.358], [9.815, 1.931, 7.513], [0.899, 1.515, 5.413], [2.875, 9.461, 17.518], [9.45, 4.824, 7.842], [9.256, 0.728, 8.452], [8.181, 7.773, 7.94], [7.981, 8.925, 5.574], [4.168, 0.404, 15.103], [7.809, 1.585, 12.281], [8.751, 1.072, 5.296], [2.878, 8.674, 12.199], [6.184, 7.98, 9.837], [1.055, 3.201, 9.764], [10.416, 7.854, 18.565], [7.021, 9.228, 23.275], [10.044, 0.703, 16.006], [8.771, 6.644, 22.176], [5.268, 1.392, 22.173], [3.734, 5.336, 19.623], [5.269, 6.642, 22.177], [7.946, 0.842, 15.451], [7.112, 5.382, 19.548], [5.155, 1.272, 20.059], [8.194, 3.015, 15.058], [8.993, 4.185, 13.486], [1.768, 0.023, 23.644], [3.958, 4.818, 13.058], [0.024, 5.236, 21.697], [6.844, 1.556, 18.083], [0.02, 9.231, 23.276], [1.769, 6.642, 22.18], [0.016, 10.485, 21.692], [1.703, 0.921, 20.015], [9.96, 2.058, 14.508], [3.517, 10.48, 21.689], [0.02, 3.979, 23.278], [7.02, 2.505, 21.886], [1.767, 2.829, 23.701], [5.394, 6.57, 19.945], [10.489, 5.398, 19.444], [0.68, 3.496, 18.93], [8.66, 4.109, 19.252], [8.771, 8.08, 23.703], [1.814, 6.169, 20.014], [5.269, 0.021, 23.646], [6.893, 10.489, 19.473], [0.02, 7.761, 21.885], [10.266, 0.493, 18.041], [4.114, 1.16, 17.691], [8.767, 0.022, 23.65], [3.396, 10.395, 19.441], [8.771, 1.393, 22.175], [3.52, 9.228, 23.274], [0.131, 9.862, 19.698], [1.769, 8.082, 23.704], [9.421, 9.054, 16.128], [8.811, 6.404, 20.132], [7.021, 10.478, 21.69], [3.519, 7.755, 21.888], [5.167, 9.266, 19.486], [8.691, 1.239, 20.1], [3.657, 6.752, 18.164], [5.184, 2.724, 18.582], [0.019, 2.513, 21.883], [1.851, 7.616, 17.937], [5.334, 6.932, 16.156], [7.02, 7.755, 21.886], [8.766, 5.271, 23.647], [1.876, 3.85, 16.861], [6.528, 9.561, 17.369], [1.157, 10.224, 15.205], [5.27, 2.829, 23.7], [3.516, 5.228, 21.694], [9.559, 2.41, 18.71], [7.391, 6.994, 18.07], [7.017, 5.229, 21.692], [3.518, 2.506, 21.886], [5.267, 5.27, 23.65], [3.518, 3.977, 23.277], [8.771, 2.83, 23.703], [1.767, 1.394, 22.172], [1.819, 8.061, 13.244], [5.27, 8.08, 23.7], [7.02, 3.977, 23.275], [1.769, 5.272, 23.656], [3.18, 2.317, 13.564], [6.141, 4.536, 17.804], [7.431, 5.07, 15.108], [5.377, 0.982, 12.914], [6.138, 0.754, 16.227], [9.207, 2.767, 16.783], [1.52, 4.039, 14.624], [8.753, 8.295, 17.743], [8.527, 9.326, 19.309], [0.987, 5.552, 17.586], [8.006, 5.76, 13.407], [5.322, 4.019, 20.072], [1.442, 7.534, 15.988], [0.464, 8.408, 14.671], [2.72, 0.432, 16.376], [5.628, 5.022, 15.955], [3.398, 3.852, 18.246], [5.517, 7.803, 17.967], [1.532, 1.89, 16.571], [0.149, 3.247, 13.201], [1.917, 8.904, 19.695], [3.706, 4.148, 15.594]]}, "structure_after_r2SCAN": {"cell_angstrom": [10.5, 10.5, 29.0], "elements": "Si O Si Si Si O O O O Si O O Si O O O O O Si O O Si O O Si Si O Si O Si O O O O Si O O Si O Si O O O Si Si O Si Si Si O Si O O O Si O O O O O O O O Si O O O O O Si O O O Hf Hf Hf Hf Hf Hf O Hf O Hf O O O O O Hf Hf O O O O Hf O O O Hf O O O O O Hf O O O O Hf Hf Hf Hf O O O O O O O O Hf O Hf O O O Hf O O O O Hf O O O O Hf O Hf O O Hf O O O O O Zr O O Ga O O Ga O O Zr Ga Zr O Zr O Ga O O", "tags": "1111011000111011111000110010011000100100011110010011110001100100001101111212212111112121222112222111121212112122121122111121122111221122222212221111111111111111111111", "positions_angstrom": [[8.386, 8.685, 11.993], [9.294, 10.023, 12.189], [5.526, 8.757, 11.132], [2.219, 7.179, 9.544], [8.864, 7.868, 6.455], [10.421, 1.942, 11.833], [1.304, 5.913, 9.966], [5.533, 2.681, 6.792], [7.373, 4.471, 6.152], [2.384, 2.802, 9.008], [8.85, 7.595, 13.163], [9.474, 4.461, 10.376], [5.286, 4.95, 12.008], [10.433, 10.126, 8.683], [4.761, 10.024, 10.484], [8.774, 1.062, 9.952], [8.67, 8.056, 10.527], [3.266, 1.693, 9.825], [7.634, 7.466, 9.421], [9.747, 3.645, 5.504], [7.304, 3.575, 8.596], [9.928, 2.061, 5.884], [6.35, 6.083, 12.446], [5.953, 2.904, 15.361], [4.35, 5.27, 8.912], [6.373, 3.944, 7.303], [2.305, 8.366, 10.637], [0.784, 9.171, 7.671], [3.167, 4.187, 8.793], [2.899, 3.959, 13.938], [1.078, 4.456, 12.043], [6.188, 0.344, 5.774], [8.029, 0.079, 7.619], [1.421, 7.861, 8.357], [0.619, 4.548, 10.524], [2.064, 2.247, 7.545], [4.922, 0.519, 8.126], [6.225, 2.009, 11.87], [10.311, 8.581, 6.534], [8.949, 4.845, 6.285], [3.718, 6.763, 8.992], [2.927, 10.372, 12.467], [6.817, 9.102, 12.077], [8.475, 4.617, 9.123], [4.671, 0.893, 9.665], [1.906, 10.106, 6.988], [2.13, 1.106, 6.411], [9.148, 1.073, 11.549], [5.07, 1.144, 6.626], [5.334, 5.141, 7.644], [3.721, 0.975, 13.323], [4.365, 8.145, 12.103], [5.826, 1.832, 10.322], [7.561, 5.875, 9.528], [7.746, 10.481, 6.013], [3.649, 1.097, 5.828], [9.071, 6.394, 5.78], [4.935, 5.008, 10.437], [6.054, 3.543, 12.331], [9.815, 1.931, 7.513], [0.899, 1.515, 5.413], [2.624, 9.546, 17.226], [9.45, 4.824, 7.842], [9.256, 0.728, 8.452], [8.181, 7.773, 7.94], [7.981, 8.925, 5.574], [3.916, 0.515, 14.891], [7.754, 1.658, 12.234], [8.751, 1.072, 5.296], [2.824, 8.76, 12.118], [6.153, 7.981, 9.84], [1.031, 3.215, 9.705], [10.103, 8.021, 18.266], [6.693, 9.411, 22.952], [9.783, 0.794, 15.76], [8.443, 6.827, 21.853], [4.941, 1.575, 21.85], [3.43, 5.49, 19.317], [4.941, 6.824, 21.854], [7.703, 0.965, 15.192], [6.788, 5.553, 19.222], [4.845, 1.444, 19.752], [7.974, 3.12, 14.764], [8.939, 4.342, 13.314], [1.44, 0.206, 23.321], [3.974, 4.905, 13.065], [-0.304, 5.418, 21.373], [6.525, 1.715, 17.771], [-0.308, 9.414, 22.952], [1.441, 6.825, 21.857], [-0.311, 10.668, 21.368], [1.382, 1.078, 19.698], [9.727, 2.129, 14.259], [3.19, 10.663, 21.366], [-0.308, 4.162, 22.954], [6.693, 2.688, 21.562], [1.44, 3.012, 23.378], [5.077, 6.742, 19.622], [10.158, 5.543, 19.136], [0.358, 3.635, 18.654], [8.333, 4.278, 18.903], [8.443, 8.263, 23.379], [1.496, 6.348, 19.687], [4.941, 0.204, 23.323], [6.566, 10.646, 19.156], [-0.307, 7.944, 21.562], [9.937, 0.639, 17.783], [3.784, 1.303, 17.423], [8.44, 0.204, 23.327], [3.089, 10.554, 19.137], [8.443, 1.576, 21.852], [3.192, 9.411, 22.951], [-0.179, 9.995, 19.406], [1.442, 8.265, 23.381], [9.157, 9.192, 15.849], [8.483, 6.572, 19.808], [6.694, 10.661, 21.367], [3.191, 7.938, 21.565], [4.851, 9.426, 19.178], [8.329, 1.419, 19.79], [3.353, 6.854, 17.82], [4.86, 2.884, 18.279], [-0.309, 2.696, 21.559], [1.55, 7.738, 17.677], [5.061, 7.062, 15.818], [6.693, 7.938, 21.563], [8.439, 5.454, 23.324], [1.557, 3.936, 16.677], [6.201, 9.718, 17.061], [0.917, 10.338, 14.968], [4.942, 3.012, 23.376], [3.188, 5.411, 21.371], [9.233, 2.562, 18.419], [7.057, 7.174, 17.756], [6.689, 5.412, 21.368], [3.191, 2.689, 21.563], [4.94, 5.453, 23.326], [3.19, 4.16, 22.954], [8.443, 3.012, 23.38], [1.439, 1.577, 21.848], [1.736, 8.175, 13.13], [4.942, 8.263, 23.377], [6.692, 4.16, 22.952], [1.442, 5.455, 23.333], [3.023, 2.443, 13.325], [5.781, 4.711, 17.487], [7.297, 5.179, 14.945], [5.267, 1.106, 12.83], [5.887, 0.91, 15.915], [8.965, 2.911, 16.491], [1.34, 4.099, 14.473], [8.443, 8.447, 17.448], [8.204, 9.489, 19.002], [0.664, 5.675, 17.311], [7.956, 5.895, 13.326], [5.029, 4.186, 19.767], [1.119, 7.61, 15.743], [0.229, 8.521, 14.405], [2.437, 0.541, 16.117], [5.39, 5.168, 15.608], [3.045, 3.951, 18.056], [5.173, 7.962, 17.63], [1.238, 1.979, 16.346], [0.062, 3.334, 13.088], [1.612, 9.062, 19.399], [3.477, 4.19, 15.481]]}, "run_times": ["melt and quench of 2 cells with the learned potential PET-MAD, 64 runs (166 atoms): 2,154 to 4,766 s each on 4 vCPUs (AMD EPYC, Intel Xeon).", "r²SCAN relaxation, 128 runs (166 atoms): 99 to 749 s each on 16 vCPUs (AMD EPYC, Intel Xeon).", "HSE06 single point, 4 runs (166 atoms): 464 to 892 s each on 16 vCPUs (AMD EPYC, Intel Xeon)."]}